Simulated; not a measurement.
{"formula": "C3H9Li2NO7S", "space_group": "P-1", "property": "Seebeck coefficient against doping and temperature", "of": {"carriers": "electrons"}, "method": {"name": "Boltzmann equation at a constant relaxation time, on r²SCAN's bands with spin–orbit coupling and without rVV10", "program": "The DFT code and BoltzTraP2 26.3.1", "known_error": "In our only tests with gaps over 1 eV in r²SCAN, on three oxides and TiCoSb, whose gaps reach 2.2 eV, it fell short of all 14 measured coefficients, typically by a third. Our checks add no k-points between the lines that a note describes, so a value can occasionally be off by several times what they show, above all where many bands cross near an edge, as in a supercell."}, "notes": ["Each mass is that of one parabolic band with as many electrons and the same conductivity or Seebeck coefficient.", "The values without an axis are for grains of all orientations side by side. In so low a symmetry the axes are the conductivity's principal ones, which are found anew at each doping and temperature.", "While one sign of carrier conducts, the coefficient depends on how the relaxation time changes with energy, and not on its length. The second set of values has scattering in proportion to the density of states, which in doped crystals missed measurements by more, nearly always falling short, and sometimes had the wrong sign.", "The highest power factor is sought among the dopings of 10¹⁷ to 10²¹ per cm³ that give the coefficient the carriers' own sign, and leave the Fermi level within 0.5 eV of the gap.", "Doping only moves the Fermi level in the static crystal's bands, which is crude at 10²¹ per cm³. Phonon drag and polarons are left out, and whether the crystal can be so doped or so heated isn't calculated.", "The remaining notes are on the crystal's structure and ground state.", "The gap in r²SCAN+rVV10 is typically 20 to 30% too narrow, by our tests."], "caution": "Some of these results are doubtful; see the notes after them.", "structure": {"cell": {"a": 5.042, "b": 9.227, "c": 9.647, "alpha": 63.76, "beta": 82.8, "gamma": 86.25}, "sites": [["Li", "2i", 0.2289, 0.249, 0.1909], ["Li", "2i", 0.2389, 0.882, 0.9109], ["C", "2i", 0.258, 0.702, 0.4609], ["C", "2i", 0.2958, 0.8131, 0.6553], ["C", "2i", 0.4389, 0.733, 0.5585], ["O", "2i", 0.0518, 0.8487, 0.6428], ["O", "2i", 0.1362, 0.1697, 0.045], ["O", "2i", 0.221, 0.476, 0.1053], ["O", "2i", 0.1968, 0.3879, 0.7824], ["O", "2i", 0.2783, 0.1119, 0.8244], ["O", "2i", 0.4204, 0.7594, 0.0898], ["O", "2i", 0.4299, 0.8398, 0.7437], ["N", "2i", 0.1771, 0.8583, 0.3352], ["H", "2i", 0.0342, 0.8449, 0.2738], ["H", "2i", 0.0536, 0.5217, 0.1333], ["H", "2i", 0.0779, 0.6398, 0.5313], ["H", "2i", 0.0975, 0.9377, 0.3786], ["H", "2i", 0.3592, 0.631, 0.4046], ["H", "2i", 0.3422, 0.9098, 0.258], ["H", "2i", 0.352, 0.5524, 0.0976], ["H", "2i", 0.3919, 0.1916, 0.5142], ["H", "2i", 0.5227, 0.6187, 0.6388], ["S", "2i", 0.2963, 0.2302, 0.8896]], "relaxed_in": "r²SCAN+rVV10", "starting_structure": "a measured one from the Crystallography Open Database"}, "values": {"net_doping_per_cm3": [1e+18, 1e+19, 1e+20, 1e+21], "seebeck_coefficient_microvolt_per_K": {"300 K": [-708, -510, -310, -102], "600 K": [-734, -535, -336, -127], "900 K": [-750, -552, -352, -146]}, "seebeck_coefficient_with_scattering_by_density_of_states_microvolt_per_K": {"300 K": [-707, -508, -310, -103], "600 K": [-731, -532, -333, -123], "900 K": [-763, -565, -366, -166]}, "seebeck_coefficient_by_axis_microvolt_per_K": {"best conducting": {"300 K": [-714, -516, -316, -103], "600 K": [-733, -534, -334, -124], "900 K": [-747, -548, -349, -141]}, "second": {"300 K": [-687, -488, -290, -107], "600 K": [-746, -547, -349, -150], "900 K": [-769, -571, -372, -170]}, "third": {"300 K": [-671, -473, -274, -68], "600 K": [-720, -522, -323, -121], "900 K": [-761, -563, -364, -170]}}, "conductivity_over_relaxation_time_1e18_per_ohm_m_s": {"300 K": [0.002, 0.02, 0.2, 1.7], "600 K": [0.0012, 0.012, 0.12, 1.0], "900 K": [0.00084, 0.0084, 0.082, 0.69]}, "conductivity_over_relaxation_time_by_axis_1e18_per_ohm_m_s": {"best conducting": {"300 K": [0.005, 0.05, 0.49, 4.2], "600 K": [0.0031, 0.031, 0.31, 2.5], "900 K": [0.0021, 0.021, 0.2, 1.7]}, "second": {"300 K": [0.00073, 0.0073, 0.07, 0.5], "600 K": [0.00044, 0.0044, 0.043, 0.37], "900 K": [0.00032, 0.0032, 0.031, 0.28]}, "third": {"300 K": [0.00037, 0.0037, 0.035, 0.22], "600 K": [0.00019, 0.0019, 0.018, 0.13], "900 K": [0.00012, 0.0012, 0.012, 0.099]}}, "fermi_level_above_the_conduction_band_bottom_eV": {"300 K": [-0.17, -0.11, -0.05, 0.03], "600 K": [-0.38, -0.26, -0.14, 0.0], "900 K": [-0.6, -0.42, -0.24, -0.05]}, "conductivity_mass_in_electron_masses": {"300 K": [14, 14, 14, 17], "600 K": [23, 23, 23, 28], "900 K": [34, 34, 34, 41]}, "seebeck_mass_in_electron_masses": {"300 K": [5.3, 5.3, 5.1, 3.7], "600 K": [3.2, 3.2, 3.1, 2.4], "900 K": [2.4, 2.4, 2.4, 2.0]}, "highest_power_factor_over_relaxation_time_1e10_W_per_m_K2_s": {"300 K": 2.7, "600 K": 2.1, "900 K": 1.7}, "doping_at_that_power_factor_per_cm3": {"300 K": 4e+20, "600 K": 4e+20, "900 K": 5e+20}, "seebeck_coefficient_at_that_power_factor_microvolt_per_K": {"300 K": -192, "600 K": -203, "900 K": -203}, "gap_of_these_bands_eV": 5.86}, "ground_state": {"method": "r²SCAN+rVV10", "program": "dft", "energy_above_hull_meV_per_atom": 60, "magnetic_order": "none"}, "notes_on_the_results": {"notes": ["The electrons are so heavy that they may hop rather than move in bands, which the calculation assumes.", "The bands have a gap of 5.86 eV, against a gap of 5.86 eV without spin–orbit coupling.", "Within 0.3 eV of their bottom, the conduction bands have minima at the zone-boundary point k = (0, 0, 0.5) (one valley) and at the zone-boundary point k = (0.5, 0.5, 0) (one valley, 0.20 eV higher). Here k is in the reciprocal axes of the conventional cell. Valleys with a barrier of under 15 meV between them count as one. Where two bands cross, the interpolation can make the crossing look like a valley.", "The sums count the calculated bands' states within 1.2 eV of the band edges, with BoltzTraP2's limit on the Fermi function's argument (fd._FD_XMAX) set to 60. For the second set, our script finds the mean squared velocity at each energy in bins of 0.005 meV, on up to eight randomly shifted k-meshes.", "BoltzTraP2 interpolated the bands from 452 k-points that symmetry leaves distinct, and misses further points near the edges by about 1 meV. The crystal's lattice planes lie up to 8.6 Å apart, so each k-point near a band edge was put on a line of 16 across the zone, at right angles to those planes. As a check, the sums were repeated with lines of half as many, and with a Fourier series that is smoother from one line to the next, each time with other random shifts. That changes the given tables of Seebeck coefficients and conductivities by 1% or less, with a coefficient's size taken as at least 86 μV/K and at most 500.", "The remaining notes are on the crystal's structure and ground state.", "The crystal's relaxation moved far from the starting structure.", "Its volume ends 5% smaller than in the measured structure from which it began. The calculation leaves out thermal and zero-point expansion."]}, "run_times": {"this_property": ["r²SCAN single point, 2 runs (46 atoms): 7 s (36 k-points) and 18 s (112 k-points) on 16 vCPUs (AMD EPYC).", "r²SCAN single point with band energies, 2 runs (46 atoms, 36 k-points): 11 s (bands at 29 k-points) and 19 s (bands at 113 k-points) on 16 vCPUs (AMD EPYC).", "r²SCAN+SOC single point with band energies, 2 runs (46 atoms, 36 k-points): 54 s (bands at 40 k-points) and 1.8 min (bands at 58 k-points) on 16 vCPUs (Intel Xeon).", "r²SCAN+SOC single point with band energies, 2 runs (46 atoms, 36 k-points, bands at 200 k-points): 4.0 to 13 min each on 16 vCPUs (Intel Xeon).", "BoltzTraP2, band interpolation and Boltzmann transport, 3 runs (46 atoms, 18 bands): from 31 s (228 irreducible k-points) to 37 s (452 irreducible k-points) on 4 vCPUs (AMD EPYC), summing to 1.7 min.", "BoltzTraP2, band interpolation and search for valleys (46 atoms, 18 bands, 58 irreducible k-points): 3 s on 4 vCPUs (AMD EPYC).", "Together these used 5.6 vCPU-hours."]}}